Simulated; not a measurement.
{"formula": "Sr2InRuO6", "space_group": "Fm-3m", "property": "magnetocrystalline anisotropy and orbital moments", "method": {"name": "r²SCAN with spin–orbit coupling, in the projected form, by second variation", "program": "dft", "known_error": "On insulators with first-row d³ or high-spin d⁵ ions in our tests, it missed the measured anisotropy by up to 0.35 meV per magnetic atom. On eight of those in the DFT code, second variation missed by up to 0.13 meV, which was half of that crystal's measured value, and gave the wrong sign for one with a tiny anisotropy. r²SCAN has no unique form for spins that can tilt. On 60 random magnets with small cells, in the DFT code but with older PAW data and coarser k-meshes, the spin–orbit part in its multicollinear form, which we trust less, differed from the projected form's by a median of 21%, and had the other sign for 6. In the projected form, second variation came within 10% of self-consistent runs for 56 of the 58 of those that had both."}, "notes": ["These values belong to the calculated collinear order, which may well not be the real one, and another order would have others.", "With 4d and 5d ions we have set three insulators against measurements, whose sizes are uncertain by a factor of two or three. For SrRu₂O₆ and NaOsO₃ r²SCAN gave the measured easy axis, but a smaller size, by up to about five times, or fifteen with canting left out. For (NH₄)₂ReF₆, with rubidium standing in for its ammonium, it gave about twice the size that a powder's susceptibility suggests, and the other sign.", "The anisotropy is for 0 K, and includes the dipolar energy. We haven't tested the orbital moments against measurements.", "The remaining notes are on the crystal's structure and ground state.", "r²SCAN can choose the wrong magnetic order, or give one to a crystal that really has none."], "caution": "The crystal's structure or ground state is in some doubt; see the notes after the results.", "structure": {"cell": {"a": 8.074}, "sites": [["Sr", "8c", 0.25, 0.25, 0.25], ["In", "4a", 0, 0, 0], ["Ru", "4b", 0.5, 0.5, 0.5], ["O", "24e", 0.2604, 0, 0]], "relaxed_in": "r²SCAN", "starting_structure": "a calculated one from the Alexandria database"}, "values": {"anisotropy_constant_MJ_per_m3": 0.16, "anisotropy_energy_meV_per_magnetic_atom": 0.13, "easy_axis": "c", "direction_is_clear_of_the_known_error": false, "orbital_moments_μB": {"spins along c": {"Ru": -0.022, "O": 0.004}, "spins along a": {"Ru": -0.02, "O": 0.004}}}, "ground_state": {"method": "r²SCAN", "program": "dft", "energy_above_hull_meV_per_atom": 34, "magnetic_order": "antiferromagnetic"}, "notes_on_the_results": {"notes": ["In the calculated order, spins are opposed in 2/3 of the Ru–Ru pairs at 5.71 Å and in none at 8.07 Å. The real crystal's pattern can be another.", "Spin–orbit coupling is added to the collinear state by second variation. In r²SCAN the spin moments within atomic spheres are Ru ±1.57, O ±0.11 μB. Without spin–orbit coupling, and on a rough k-mesh, the gap is about 1.2 eV.", "The easy axis comes out as c. Spins at right angles to it, along a, cost 0.129 meV per magnetic atom more, so K = 0.157 MJ/m³, to within about 0.002 from the k-points and their smearing. In our tests on insulators semilocal functionals have missed by as much as this K, so which direction is easiest is in some doubt. The order has less symmetry than the crystal, and this is for the domain whose spins are reversed by the shortest step along [011] and kept by that along [110].", "In meV per magnetic atom, the energy along a less that along c is made of +0.141 from spin–orbit coupling in second variation and −0.012 from the dipolar fields between the atoms (without a sample's shape). Half the change in each element's spin–orbit energy is Sr −0.002, In −0.001, Ru +0.141, O +0.001. That splits what two elements cause together equally between them, and would add up to the first part if second order were exact.", "Orbital moments are means over a site's atoms, projected on orthogonalised (Löwdin) atomic orbitals, in second variation, and positive where parallel to the atom's spin.", "The dipolar part is summed over the spin density of the run without spin–orbit coupling. It leaves out each atom's field on itself, taking an atom to be all the points that lie nearest to it.", "In its projected form, r²SCAN sees the spin density only along the direction that is being tested, so a tilt of the spins away from that direction has no exchange field.", "The finest k-mesh has 256 points, with a smearing of 0.05 eV. The directions are compared by their free energies at that smearing. The PAW data and the cutoff, of 594 eV, are the defaults of the DFT code.", "The remaining notes are on the crystal's structure and ground state.", "The crystal lies 34 meV per atom above another structure of this formula, one from our own calculations in space group P2_1/c.", "Without a U, the gap in r²SCAN of a compound with moments on an open d shell can be several times too narrow.", "The ground state leaves out spin–orbit coupling, which is strong on Ru, and can change or remove the moments, and with them the order and any gap."]}, "run_times": {"this_property": ["r²SCAN single point (20 atoms, 32 k-points, spin-polarised): 21 s on 4 vCPUs (Intel Xeon).", "NumPy and SciPy, dipolar sum over the spin density: 15 s on 4 vCPUs (Intel Xeon).", "r²SCAN single point with force-theorem magnetic anisotropy, continued from the converged state, 2 runs (20 atoms, 32 k-points, spin-polarised): 70 s and 2.4 min (256-point k-mesh for the non-self-consistent bands) on 4 vCPUs (Intel Xeon).", "Together these used 16 vCPU-minutes."]}}